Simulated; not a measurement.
{"formula": "Co3AuSi6", "space_group": "R-3m", "property": "orbital make-up of the electronic states", "method": {"name": "r²SCAN, with Löwdin's projections of the states", "program": "our DFT code", "known_error": "In our tests on 61 crystals, our DFT code and VASP agreed within 0.05 eV on a centre and 1 point on a share nine times in ten, but another choice of orbitals often changes a share by 10 to 60% of itself, and typically moves a centre by 0.1 eV, or by 0.3 for an early metal's d and 0.7 for a metal's p."}, "notes": ["Our DFT code projects the states on free atoms' orbitals, made orthogonal by Löwdin's method, and our own script averages over energy, so counts and shares are approximate.", "A shell's centre is the mean energy of the middle 80% of its filled states, over all its element's atoms, and its marks are the means around their 10% and 90% points. Its count includes its share of the bonds, so a formally empty shell has one too.", "Energies are from the Fermi level, and states are counted down to −12 eV, or −17 for Si 3p. A shell may have gaps between its marks, so its centre is a mean and needn't be a level. Weight in a distant band can pull a mark far out, and the centre too.", "Densities of states are of both spins, and are converged to about 5%, except beside narrow peaks and in dips. Those at the Fermi level are averaged over about 0.1 eV, so beside a steep edge they take in its tail.", "The rest of the states lies in shells that aren't named, such as most elements' outer s, or in no orbital, as between the atoms. Most metals' empty p shells aren't projected on, so their neighbours' counts and shares take in part of that weight.", "These states are calculated without spin–orbit coupling, which would split Au 5d.", "The remaining notes are on the crystal's structure and ground state.", "r²SCAN puts the magnetic metals Cr, Fe and Co too low in energy beside many of their compounds, so one that has been made can seem unstable, most of all where that element is among its competing phases."], "structure": {"cell": {"a": 3.68, "c": 34.338}, "sites": [["Co", "3a", 0, 0, 0], ["Co", "6c", 0, 0, 0.4257], ["Au", "3b", 0, 0, 0.5], ["Si", "6c", 0, 0, 0.067], ["Si", "6c", 0, 0, 0.2169], ["Si", "6c", 0, 0, 0.3586]], "relaxed_in": "r²SCAN", "starting_structure": "a guess, made by putting other elements into another crystal's structure, and relaxing or resizing it with learned potentials"}, "values": {"filled_shells": {"Co 3d": {"electrons_per_atom": 8.1, "centre_eV": -2.18, "lower_mark_eV": -4.7, "upper_mark_eV": -0.8}, "Au 5d": {"electrons_per_atom": 9.6, "centre_eV": -4.91, "lower_mark_eV": -6.3, "upper_mark_eV": -2.9}, "Si 3p": {"electrons_per_atom": 2.8, "centre_eV": -4.41, "lower_mark_eV": -9.2, "upper_mark_eV": -0.8}}, "states_at_the_fermi_level_per_eV_per_atom": 0.39, "mean_states_per_eV_per_atom_in_ranges_from_the_fermi_level": {"−1.5 to 0 eV": 0.71, "−0.3 to 0 eV": 0.46, "0 to 0.3 eV": 0.31, "0 to 1.5 eV": 0.21}, "shares_at_the_fermi_level_percent": {"Si 3p": 43, "Co 3d": 42, "Au 5d": 3, "the rest": 12}, "states_at_the_fermi_level_per_eV_per_atom_of_its_element": {"Co 3d": 0.54, "Au 5d": 0.11, "Si 3p": 0.28}}, "ground_state": {"method": "r²SCAN", "program": "our DFT code", "energy_above_hull_meV_per_atom": 53, "magnetic_order": "none"}, "notes_on_the_results": {"notes": ["Within 1.5 eV of the Fermi level the density of states, per eV and atom and averaged over about 0.1 eV, is highest (1.31) at the lower end of that range. Within 1.5 eV of the Fermi level it is lowest (0.16) at +1.40 eV."]}, "run_times": {"this_property": ["Our DFT code, r²SCAN single point with density of states (10 atoms, 11×11×11 k-mesh, 21×21×21 k-mesh for the density of states): 41 s on 16 vCPUs (AMD EPYC)."]}}